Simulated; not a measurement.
{"formula": "Cd2V2O7", "space_group": "C2/m", "property": "spin–orbit splittings at the band edges", "method": {"name": "r²SCAN with spin–orbit coupling", "program": "dft", "known_error": "In our tests on 11 semiconductors with no atom heavier than tellurium, r²SCAN's split-off energies were typically 5% under the measured ones (in Carrier and Wei, arXiv:cond-mat/0403409), while its gaps are usually too narrow, and its spin splittings have had only one test against measurement (Sakano et al., arXiv:1205.3005)."}, "notes": ["The bands, and so the gap, were made self-consistent with spin–orbit coupling, with no atom moved.", "The crystal has an inversion, which with time reversal keeps every level twofold, so no band's spins are split.", "Coordinates of k are in the reciprocal axes of the conventional cell.", "The remaining notes are on the crystal's structure and ground state.", "In our tests on thirteen oxides of pentavalent V, the gap in r²SCAN was from 13% narrower than the measured one to 30% wider, and more often wider."], "structure": {"cell": {"a": 7.049, "b": 9.028, "c": 4.991, "beta": 103.09}, "sites": [["Cd", "4g", 0, 0.3059, 0], ["V", "4i", 0.2267, 0, 0.4083], ["O", "2c", 0, 0, 0.5], ["O", "4i", 0.3949, 0, 0.7113], ["O", "8j", 0.2376, 0.1552, 0.2203]], "relaxed_in": "r²SCAN", "starting_structure": "a calculated one from the Materials Project"}, "values": {"r²SCAN_gap_without_the_coupling_eV": 2.85, "r²SCAN_gap_with_the_coupling_eV": 2.85, "valence_top_at": "near k = (0.03, 0.02, 0.49)", "conduction_bottom_at": "near k = (0.5, 0, −0.21)", "valence_spin_splitting_meV": 0, "valence_spin_splitting_coefficient_α_eV_Å": 0, "conduction_spin_splitting_meV": 0, "conduction_spin_splitting_coefficient_α_eV_Å": 0}, "ground_state": {"method": "r²SCAN", "program": "dft", "energy_above_hull_meV_per_atom": 0, "magnetic_order": "none"}, "notes_on_the_results": {"notes": ["Without the coupling, neither edge is a threefold level that lies clear of the other bands, so no split-off energy is given."]}, "run_times": {"this_property": ["r²SCAN+SOC single point with band energies (11 atoms, 60 k-points, with a search for the band edges over many further k-points): 13 s on 16 vCPUs (AMD EPYC)."]}}